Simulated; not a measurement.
{"formula": "Ba3CdTa2O9", "space_group": "P-3m1", "property": "point defect", "of": {"defect": "O vacancy", "site": ["O", "6i", 0.1767, 0.8233, 0.6864]}, "method": {"name": "DD-RSH-CAM supercell at one k-point, with the atoms held where r²SCAN left them after a search in PBEsol, and corrected for its size", "program": "VASP 6.6.1, with our DFT code for the band gap and the permittivities, and pydefect 0.10.1 for the correction", "known_error": "Seven anion vacancies' levels were 0.2 eV from measured ones on average."}, "notes": ["The remaining notes are on the crystal's structure and ground state.", "In a wide-gap oxide of Ti, V, Nb, Ta, Mo or W, the gap in r²SCAN is typically 0 to 15% below the measured edge of absorption, by our tests.", "With spin–orbit coupling a gap in r²SCAN is usually too narrow, so it needn't be nearer the real one than the gap without."], "caution": "Some of these results are doubtful; see the notes after them.", "structure": {"cell": {"a": 5.885, "c": 7.273}, "sites": [["Ba", "1a", 0, 0, 0], ["Ba", "2d", "1/3", "2/3", 0.3369], ["Cd", "1b", 0, 0, 0.5], ["Ta", "2d", "1/3", "2/3", 0.832], ["O", "3e", 0.5, 0, 0], ["O", "6i", 0.1767, 0.8233, 0.6864]], "relaxed_in": "r²SCAN", "starting_structure": "a calculated one from the Materials Project"}, "values": {"stable_charges": null, "transition_levels": null}, "ground_state": {"method": "r²SCAN", "program": "our DFT code", "energy_above_hull_meV_per_atom": 0, "magnetic_order": "none"}, "notes_on_the_results": {"notes": ["Charges from +2 to −2 were calculated, in a supercell of 90 atoms whose images lie 10.2 Å apart. There, at one mean-value k-point, away from Γ, VASP relaxed 13 defect structures with PBEsol, and then, with r²SCAN, the best at each charge that the defect held. A relaxation stops, often at its first step in the second functional, once it is predicted to gain under 4 meV more in the first or 8 meV in the second, and that gain is counted. One that runs out of steps may have up to 50 meV left. The size correction (after Kumagai and Oba) uses a static permittivity of 32 to 52 by axis. Of two sites it is on the one that is lowest at a charge of +2, by 0.73 eV in PBEsol. Its other charges were started only there, and on another site its levels may differ.", "VASP then ran DD-RSH-CAM on four of the defect's structures and on the perfect cell, with the atoms held. Those are the states that were stable in r²SCAN or might become so, and the hybrid hasn't tested any other charge. The valence-band top is the perfect cell's highest level, moved by r²SCAN's step from its k-point to the true top, and the gap of 6.3 eV is DD-RSH-CAM's by our DFT code. These values leave out spin–orbit coupling, which narrows the ground state's gap by 0.14 eV. DD-RSH-CAM's share of exact exchange falls from 100% at short range to 23% at long range, which is the inverse of the crystal's electronic permittivity, and is half way between at 0.3 Å. Where a band edge is made of d levels whose shell isn't full, DD-RSH-CAM's gap can be far too wide: by 1 to 3 eV in the monoxides from MnO to NiO (Liu et al., 2020, J. Phys.: Condens. Matter 32, 015502). In our tests it is 0.7 eV too wide in TiO₂, whose shell is empty, and in LiCoO₂, whose cobalt has no moment, it is 6.5 eV where HSE06 gives 4.2.", "Its levels in DD-RSH-CAM aren't settled, since at a charge of −1 a carrier has a wide orbital, which in so small a cell gains up to 0.4 eV too much by exchange with itself.", "Counting from the valence-band top, the study from r²SCAN's energies, in HSE06's gap of 5.1 eV, has (+2/0) at 3.40 eV. That puts (+2/0) 1.70 eV below HSE06's conduction-band bottom.", "These further numbers aren't settled. By DD-RSH-CAM's own states, at +2, +1, 0 and −1, (+2/0) lies 2.07 eV below the conduction-band bottom, and (0/−1) lies 0.46 eV below the conduction-band bottom. The energy of so spread an electron depends on the cell. At its one k-point, the perfect crystal's lowest empty level lies 0.07 eV above the conduction-band bottom, and the electron gains up to 0.37 eV by exchange with itself."]}, "run_times": {"this_property": ["Our DFT code, r²SCAN DFPT permittivity and Born charges with their ground state (15 atoms, 4×4×4 k-mesh, further k-points of its own for the field's response): 13 s on 16 vCPUs (AMD EPYC).", "Our DFT code, RPA@r²SCAN dielectric matrix at one q-point with its ground state (15 atoms, 9 k-points, 910 empty bands, 150 eV screening cutoff): 22 s on 16 vCPUs (Intel Xeon).", "Our DFT code, DD-RSH-CAM single point (15 atoms, 36 k-points): 20 s on 16 vCPUs (Intel Xeon).", "Our DFT code, DD-RSH-CAM's screened stand-in single point with band energies (15 atoms, 36 k-points, bands at 3 k-points): 44 s on 16 vCPUs (Intel Xeon).", "Our DFT code, r²SCAN single point (15 atoms, 4×4×4 k-mesh): 4 s on 4 vCPUs (AMD EPYC 9R45).", "Our DFT code, HSE06 single point with band energies (15 atoms, 36 k-points, bands at 3 k-points): 76 s on 16 vCPUs (Intel Xeon).", "Our DFT code, r²SCAN single point with band energies (15 atoms, 100 k-points, bands at 4 k-points): 16 s on 4 vCPUs (Intel Xeon).", "Our DFT code, r²SCAN DFPT Γ-point phonons, permittivity and Born charges with their ground state (15 atoms, 4×4×4 k-mesh, further k-points of its own for the field's response): 34 s on 16 vCPUs (AMD EPYC).", "pydefect, finite-size charge corrections, 16 runs: 2 to 4 s each on 4 vCPUs (AMD EPYC), summing to 36 s.", "Its runs, timed or not, include those on the perfect crystal, and the semilocal search for the defect's structures."]}}